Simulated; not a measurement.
{"material": "amorphous C₃₃H₂₇Si₂₇N₁₃ at 2.168 g/cm³", "nominal_atomic_percent": {"C": 33.0, "H": 27.0, "N": 13.0, "Si": 27.0}, "how_its_cells_were_made": "Learned potentials (NEPs) cooled 6 melts of about 123 atoms (starting temperature 3600 to 4000 K) at 8 to 35 K/ps, at the stated density. Of several coolings of each, the amorphous one of lowest energy was annealed by the learned potential PET-MAD. The amorphous ones were 6 from NEP89. VASP, in r²SCAN+rVV10 without spin, then relaxed each glass's atoms at 0 K. Springs hindered gas molecules from forming while it was hot. The density is an input. So fast a quench leaves far more dangling bonds than a real film has, and the composition may really crystallise or unmix.", "cells": 6, "density": {"method": "It's an input.", "g_per_cm3": 2.17}, "pressure": {"method": "The static pressure at that density, in r²SCAN+rVV10 by our DFT code.", "known_error": "It was within 1.5 GPa of VASP's in 19 films. It depends on the quench, and isn't a prediction of a deposited film's stress.", "gpa": -0.7}, "thermal_conductivity": {"method": "Calculated by the harmonic theory of Allen and Feldman, in r²SCAN+rVV10 without spin, by our plane-wave PAW DFT code. That relaxed each cell's atoms again at its volume, to 0.003 eV/Å, and found its force constants by perturbation theory, at 500 eV and the k-point (¼, ¼, ¼). They were interpolated to 4×4×4 wavevectors, with the long-ranged forces of the Born charges. Those forces are left out in cells 2, 3, 4, 5 and 6, where the filled and empty levels at that k-point, which may be a defect's, lie within 0.5 eV, and the levels there are smeared by 0.05 eV. A mode's diffusivity sums its couplings to the others by the heat flux, and we gave that sum's delta function a Gaussian's standard deviation of 1.8 to 1.9 meV, which is four spacings of the lower half of the modes. The modes have Bose–Einstein statistics, and the structure is frozen at every temperature. Anharmonicity, the long free paths of sound waves, any electrons' heat and a film's interfaces are left out.", "known_error": "It failed its check, and can read far too low. For 17 films of silicon nitride, silicon and carbon at room temperature, it gave a median 0.7 of the measured value, and 0.4 to 1.0 for eight in ten. It told them apart no better than one constant does. Hydrogenated silicon came out at a third of the measured value, and a bulk diamond-like carbon at under a tenth. Three carbon films read 0.8 to 1.5 at room temperature, and 0.4 to 0.9 at 100 K.", "numerical_tests": "In tests on ten networks' cells, more k-points moved the value at 300 K by 1% or less, and the Born charges' forces by up to 3%. Twice the atoms raised silicon's by 11%. VASP's force constants, with our own sum, agreed within about 1% in one cell.", "cautions": ["Some of these results are doubtful; see the notes after them."], "at_300_k_w_per_m_k": 0.823, "its_standard_error_over_the_cells": 0.01, "by_cell_at_300_k_w_per_m_k": {"1": 0.838, "2": 0.838, "3": 0.85, "4": 0.782, "5": 0.841, "6": 0.789}, "thermal_diffusivity_at_300_k_mm2_per_s": 0.444, "by_temperature_w_per_m_k": {"100 K": 0.355, "150 K": 0.538, "200 K": 0.668, "250 K": 0.759, "300 K": 0.823, "400 K": 0.904, "500 K": 0.95, "600 K": 0.978}, "notes_on_the_results": {"cautions": ["In cells 1, 2, 3 and 4, halving or doubling the Gaussian changes the value at 100 K by 10 to 15%."]}}, "minimum_thermal_conductivity": {"method": "Cahill and Pohl's formula, for comparison, with the speeds of sound from Voigt's averages of VASP's r²SCAN+rVV10 elastic constants. For those a learned potential proposed how the ions follow a strain.", "known_error": "For 17 films, the value at 300 K was a median 0.75 of the measured one, and 0.55 to 1.5 for eight in ten. It told them apart no better than one constant does.", "longitudinal_and_transverse_speeds_km_per_s": [8.17, 4.88], "at_300_k_w_per_m_k": 1.5, "at_high_temperature_w_per_m_k": 2.1}, "thermodynamics": {"method": "Our harmonic sums over the same r²SCAN+rVV10 modes of our DFT code, at constant volume.", "known_error": "They weren't checked against measurements. They leave out anharmonicity, expansion, the glass transition and the configurational entropy.", "heat_capacity_j_per_g_k": {"100 K": 0.222, "150 K": 0.4, "200 K": 0.569, "250 K": 0.721, "300 K": 0.855, "400 K": 1.07, "500 K": 1.22, "600 K": 1.33}, "vibrational_entropy_at_300_k_j_per_k_and_mole_of_atoms": 9.0, "zero_point_energy_mev_per_atom": 161.0}, "vibrations": {"method": "Our sums over the same harmonic r²SCAN+rVV10 modes and Allen–Feldman diffusivities of our DFT code, with the cells pooled. A participation ratio is 1 where all atoms share a mode's energy equally.", "known_error": "They weren't checked against measurements. In four cells of various glasses, VASP's wavenumbers agreed within about 5 cm⁻¹ (root mean square). So small a cell describes the lowest band poorly, and overstates a localised mode's participation ratio.", "columns": ["per cent of the modes", "their mean diffusivity in mm²/s", "per cent of the conductivity at 300 K", "their mean participation ratio at Γ", "per cent of the infrared intensity at Γ, by the Born charges of cell 1"], "by_wavenumber_per_cm": {"0 to 200": [8.3, 0.899, 34.6, 0.34, 0.3], "200 to 400": [19.8, 0.545, 43.9, 0.38, 3.4], "400 to 600": [15.6, 0.324, 15.9, 0.32, 9.5], "600 to 800": [15.7, 0.12, 3.9, 0.2, 24.3], "800 to 1000": [14.5, 0.077, 1.5, 0.11, 39.0], "1000 to 1200": [8.2, 0.022, 0.1, 0.06, 7.9], "1200 to 1400": [4.5, 0.006, 0.0, 0.03, 1.2], "1400 to 1600": [4.0, 0.007, 0.0, 0.03, 4.7], "1600 to 1800": [0.3, 0.002, 0.0, 0.02, 0.0], "1800 to 2000": [0.2, 0.004, 0.0, 0.01, 6.5], "2000 to 2200": [0.4, 0.0, 0.0, 0.01, 0.7], "2200 to 2400": [0.5, 0.0, 0.0, 0.01, 0.4], "2800 to 3000": [2.4, 0.001, 0.0, 0.01, 1.3], "3000 to 3200": [5.4, 0.002, 0.0, 0.02, 0.7], "3400 to 3600": [0.2, 0.0, 0.0, 0.01, 0.0]}}, "run_times": ["r²SCAN+rVV10 relaxation, perturbation theory with a field and Allen–Feldman sums in our DFT code (125 atoms): 729 s on 16 vCPUs (AMD EPYC).", "r²SCAN+rVV10 relaxation, perturbation theory and Allen–Feldman sums in our DFT code, 5 runs (120 to 125 atoms): 577 to 1,367 s each on 16 vCPUs (AMD EPYC)."]}